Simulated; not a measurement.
{"series": "Capture at the levels of Nb_Hf–Si_Hf in monoclinic HfO₂", "what_changes": "the charge", "about": "These values are gathered from the members' own records, and the series may have further members that aren't given here. A pair of members is compared in the methods that have both. The methods disagree on it if two put it in opposite orders, each by more than any stated margin, and it's otherwise too close to tell if one is within that margin. Signs are counted likewise. A percentage is null where the mean size is within the margin. Agreement between methods doesn't show that they're right.", "quantities": [{"quantity": "the level above the valence band, in eV", "methods_and_checks": ["DFT, in supercells of 120 to 224 sites, with the screened hybrid HSE06, r²SCAN with 1/ε∞ of exact exchange (DD-r²SCAN), the middle-range hybrid HISS and plain r²SCAN. Each has its own band edges and its own curves, along the line between the two charges' minima. A small v is a vacancy. HSE06's levels passed their lab check, missing 55 measured ones, mostly in Si, Ge and GaN, by 0.13 eV on average (10% of the gap), while HISS's and r²SCAN's failed it. HSE06's differences within a host missed by 0.14 eV, nearly their own mean size, its only three in oxides were about 0.4 eV too shallow, and no gate oxide or silicon nitride was checked."], "members": [{"member": "(+2/+1)", "note": "Its own record has further notes. It's outside the gap in r²SCAN. The search for starts, in HSE06 or r²SCAN, met a state well under its own lowest Nb_Hf–Si_Hf(+2), at this charge or another, in which the host had rearranged further or another defect had formed. That state wasn't taken as a start.", "HSE06": 0.48, "DD-r²SCAN": 0.93, "HISS": 0.91, "r²SCAN": -0.13}, {"member": "(+1/0)", "HSE06": 4.07, "DD-r²SCAN": 4.43, "HISS": 4.46, "r²SCAN": 3.43}, {"member": "(-2/-3)", "note": "Its own record has further notes.", "HSE06": 5.23, "DD-r²SCAN": 5.93, "HISS": 6.06, "r²SCAN": 4.52}], "agreement": {"margin": 0.03, "all methods": {"on_each_pair's_order": {"disagree": 0}}, "DD-r²SCAN against HSE06": {"on_each_member's_sign": {"disagree": 0}, "on_each_pair's_order": {"disagree": 0}, "mean_difference": 0.503, "mean_absolute_difference_as_percent_of_the_mean_size": 15.4, "mean_absolute_difference_in_changes_between_members_as_percent_of_their_mean_size": 7.2}, "HISS against HSE06": {"on_each_member's_sign": {"disagree": 0}, "on_each_pair's_order": {"disagree": 0}, "mean_difference": 0.55, "mean_absolute_difference_as_percent_of_the_mean_size": 16.9, "mean_absolute_difference_in_changes_between_members_as_percent_of_their_mean_size": 9.3}, "r²SCAN against HSE06": {"on_each_pair's_order": {"disagree": 0}, "mean_difference": -0.653, "mean_absolute_difference_as_percent_of_the_mean_size": 20.0, "mean_absolute_difference_in_changes_between_members_as_percent_of_their_mean_size": 2.1}}}, {"quantity": "the mean of the two charges' relaxation energies, in eV", "methods_and_checks": ["DFT, in supercells of 120 to 224 sites, with the screened hybrid HSE06, r²SCAN with 1/ε∞ of exact exchange (DD-r²SCAN), the middle-range hybrid HISS and plain r²SCAN. Each has its own band edges and its own curves, along the line between the two charges' minima. A small v is a vacancy. These missed their lab check: 20 in HSE06, mostly in GaN, were too large by 0.17 eV on average (53% of their mean), as an offset and not a factor, though changes within a host were good to 28%."], "members": [{"member": "(+2/+1)", "note": "Its own record has further notes. HSE06's, DD-r²SCAN's and r²SCAN's rest on an extended curve.", "HSE06": 1.34, "DD-r²SCAN": 1.38, "HISS": 1.45}, {"member": "(+1/0)", "HSE06": 0.92, "DD-r²SCAN": 0.96, "HISS": 1.02, "r²SCAN": 0.81}, {"member": "(-2/-3)", "note": "Its own record has further notes. r²SCAN's rests on an extended curve.", "HSE06": 1.04, "DD-r²SCAN": 1.14, "HISS": 1.22, "r²SCAN": 0.88}]}, {"quantity": "the classical barrier to capturing an electron, in eV, where the level is in the gap and the curves give one under 2.5", "methods_and_checks": ["DFT, in supercells of 120 to 224 sites, with the screened hybrid HSE06, r²SCAN with 1/ε∞ of exact exchange (DD-r²SCAN), the middle-range hybrid HISS and plain r²SCAN. Each has its own band edges and its own curves, along the line between the two charges' minima. A small v is a vacancy. These missed their lab check: half of 16 in HSE06 were 0.12 to 2.3 eV where the measured activation energy is under 0.09, so a high one doesn't show that the real capture is slow."], "members": [{"member": "(+2/+1)", "note": "Its own record has further notes."}, {"member": "(+1/0)", "note": "DD-r²SCAN's and r²SCAN's rest on an extended curve.", "r²SCAN": 0.05}, {"member": "(-2/-3)", "note": "Its own record has further notes.", "HSE06": 0.08, "DD-r²SCAN": 0.05}]}, {"quantity": "the classical barrier to capturing a hole, in eV, where the level is in the gap and the curves give one under 2.5", "methods_and_checks": ["DFT, in supercells of 120 to 224 sites, with the screened hybrid HSE06, r²SCAN with 1/ε∞ of exact exchange (DD-r²SCAN), the middle-range hybrid HISS and plain r²SCAN. Each has its own band edges and its own curves, along the line between the two charges' minima. A small v is a vacancy. These missed their lab check: half of 16 in HSE06 were 0.12 to 2.3 eV where the measured activation energy is under 0.09, so a high one doesn't show that the real capture is slow."], "members": [{"member": "(+2/+1)", "note": "Its own record has further notes. DD-r²SCAN's rests on an extended curve.", "DD-r²SCAN": 0.02, "HISS": 0.04}, {"member": "(+1/0)", "note": "HSE06's is over 2.5."}, {"member": "(-2/-3)", "note": "Its own record has further notes. HSE06's is over 2.5."}]}]}